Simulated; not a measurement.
{"formula": "TiIrSi", "space_group": "P-62m", "property": "orbital make-up of the electronic states", "method": {"name": "r²SCAN, with Löwdin's projections of the states", "program": "our DFT code", "known_error": "In our tests on 61 crystals, our DFT code and VASP agreed within 0.05 eV on a centre and 1 point on a share nine times in ten, but another choice of orbitals often changes a share by 10 to 60% of itself, and typically moves a centre by 0.1 eV, or by 0.3 for an early metal's d and 0.7 for a metal's p."}, "notes": ["Our DFT code projects the states on free atoms' orbitals, made orthogonal by Löwdin's method, and our own script averages over energy, so counts and shares are approximate.", "A shell's centre is the mean energy of the middle 80% of its filled states, over all its element's atoms, and its marks are the means around their 10% and 90% points. Its count includes its share of the bonds, so a formally empty shell has one too.", "Energies are from the Fermi level, and states are counted down to −12 eV, or −17 for Ti 3d and Si 3p. A shell may have gaps between its marks, so its centre is a mean and needn't be a level. Weight in a distant band can pull a mark far out, and the centre too.", "Densities of states are of both spins, and are converged to about 5%, except beside narrow peaks and in dips. Those at the Fermi level are averaged over about 0.1 eV, so beside a steep edge they take in its tail.", "The rest of the states lies in shells that aren't named, such as most elements' outer s, or in no orbital, as between the atoms. Most metals' empty p shells aren't projected on, so their neighbours' counts and shares take in part of that weight.", "These states are calculated without spin–orbit coupling, which would split Ir 5d."], "caution": "The crystal's structure or ground state is in some doubt; see the notes after the results.", "structure": {"cell": {"a": 6.275, "c": 3.808}, "sites": [["Ti", "3f", 0.4262, 0, 0], ["Ir", "3g", 0.7474, 0, 0.5], ["Si", "1a", 0, 0, 0], ["Si", "2d", "1/3", "2/3", 0.5]], "relaxed_in": "r²SCAN", "starting_structure": "a calculated one from the Alexandria database"}, "values": {"filled_shells": {"Ti 3d": {"electrons_per_atom": 2.9, "centre_eV": -2.33, "lower_mark_eV": -6.0, "upper_mark_eV": -0.3}, "Ir 5d": {"electrons_per_atom": 8.0, "centre_eV": -3.89, "lower_mark_eV": -6.5, "upper_mark_eV": -1.6}, "Si 3p": {"electrons_per_atom": 3.1, "centre_eV": -4.34, "lower_mark_eV": -6.9, "upper_mark_eV": -1.3}}, "states_at_the_fermi_level_per_eV_per_atom": 0.63, "mean_states_per_eV_per_atom_in_ranges_from_the_fermi_level": {"−1.5 to 0 eV": 0.48, "−0.3 to 0 eV": 0.53, "0 to 0.3 eV": 0.5, "0 to 1.5 eV": 0.84}, "shares_at_the_fermi_level_percent": {"Ti 3d": 62, "Ir 5d": 22, "Si 3p": 8, "the rest": 7}, "states_at_the_fermi_level_per_eV_per_atom_of_its_element": {"Ti 3d": 1.17, "Ir 5d": 0.42, "Si 3p": 0.15}}, "ground_state": {"method": "r²SCAN", "program": "our DFT code", "energy_above_hull_meV_per_atom": 28, "magnetic_order": "none"}, "notes_on_the_results": {"notes": ["Within 1.5 eV of the Fermi level the density of states, per eV and atom and averaged over about 0.1 eV, is highest (1.12) at +1.15 eV. Within 1.5 eV of the Fermi level it is lowest (0.32) at −0.35 eV.", "The remaining notes are on the crystal's structure and ground state.", "The crystal lies 28 meV per atom above another structure of this formula, one from the Materials Project in space group Pnma."]}, "run_times": {"this_property": ["Our DFT code, r²SCAN single point with density of states (9 atoms, 441 k-points, 2,448-point k-mesh for the density of states): 61 s on 4 vCPUs (AMD EPYC)."]}}